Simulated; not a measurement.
{"formula": "PbS", "space_group": "Pnma", "property": "orbital make-up of the electronic states", "method": {"name": "r²SCAN+rVV10, with Löwdin's projections of the states", "program": "our DFT code", "known_error": "In our tests on 61 crystals, our DFT code and VASP agreed within 0.05 eV on a centre and 1 point on a share nine times in ten, but another choice of orbitals often changes a share by 10 to 60% of itself, and typically moves a centre by 0.1 eV, or by 0.3 for an early metal's d and 0.7 for a metal's p."}, "notes": ["Our DFT code projects the states on free atoms' orbitals, made orthogonal by Löwdin's method, and our own script averages over energy, so counts and shares are approximate.", "A shell's centre is the mean energy of the middle 80% of its filled states, over all its element's atoms, and its marks are the means around their 10% and 90% points. Its count includes its share of the bonds, so a formally empty shell has one too.", "Energies are from the valence-band top, and states are counted down to −17 eV. A shell may have gaps between its marks, so its centre is a mean and needn't be a level. Weight in a distant band can pull a mark far out, and the centre too.", "The shares of the highest filled and the lowest empty state are means over any states that are degenerate with them. Those within 0.3 eV can differ, since a flatter band nearby can outweigh that state.", "The rest of the states lies in shells that aren't named, such as most elements' outer s, or in no orbital, as between the atoms.", "These states are calculated without spin–orbit coupling, which would split Pb 6p.", "The remaining notes are on the crystal's structure and ground state.", "Without spin–orbit coupling, the gap in r²SCAN+rVV10 of a compound of Pb, Bi or Po can be far wider than the real one, as it is in PbTe and Bi₂Te₃.", "With spin–orbit coupling a gap in r²SCAN+rVV10 is usually too narrow, so it needn't be nearer the real one than the gap without."], "caution": "The crystal's structure or ground state is in some doubt; see the notes after the results.", "values": {"filled_shells": {"Pb 6s": {"electrons_per_atom": 1.9, "centre_eV": -6.95, "lower_mark_eV": -9.7, "upper_mark_eV": -1.3}, "Pb 6p": {"electrons_per_atom": 1.6, "centre_eV": null, "lower_mark_eV": null, "upper_mark_eV": -1.1}, "S 3p": {"electrons_per_atom": 4.7, "centre_eV": -2.16, "lower_mark_eV": -5.4, "upper_mark_eV": -0.7}}, "shares_within_0.3_eV_of_the_valence_band_top_percent": {"S 3p": 72, "Pb 6s": 17, "Pb 6p": 9, "the rest": 2}, "shares_within_0.3_eV_of_the_conduction_band_bottom_percent": {"Pb 6p": 70, "S 3p": 9, "Pb 6s": 5, "the rest": 16}, "shares_of_the_highest_filled_state_percent": {"S 3p": 75, "Pb 6s": 18, "Pb 6p": 5, "the rest": 2}, "shares_of_the_lowest_empty_state_percent": {"Pb 6p": 69, "S 3p": 7, "Pb 6s": 1, "the rest": 23}}, "structure": {"cell": {"a": 11.773, "b": 4.202, "c": 4.236}, "sites": [["Pb", "4c", 0.1253, 0.25, 0.1369], ["S", "4c", 0.3566, 0.25, 0.0792]], "relaxed_in": "r²SCAN+rVV10", "starting_structure": "a calculated one from the Materials Project"}, "ground_state": {"method": "r²SCAN+rVV10", "program": "our DFT code", "energy_above_hull_meV_per_atom": 14, "magnetic_order": "none"}, "notes_on_the_results": {"notes": ["Part of Pb 6p lies far down, among the s bands, which pull its lower mark down to −12.4 eV, and can pull its centre too, which comes out at −3.95 eV, so neither is given as a value.", "The remaining notes are on the crystal's structure and ground state.", "Started from a learned potential's guess instead, DFT relaxes the crystal into another form, with space group Fm-3m and 26.22 Å³ per atom, which is 14 meV per atom lower.", "The crystal lies 14 meV per atom above another structure of this formula, a measured one (COD 9013402) in space group Fm-3m."]}, "run_times": {"this_property": ["Our DFT code, r²SCAN+rVV10 single point with density of states (8 atoms, 108 k-points, 845-point k-mesh for the density of states): 10 s on 16 vCPUs (AMD EPYC)."]}}